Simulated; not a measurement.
{"formula": "TlCaZrF7", "space_group": "Cmcm", "property": "refractive index and optical absorption", "method": {"name": "r²SCAN by independent particles, moved to HSE06's gap, without excitons, local fields, phonons or spin–orbit coupling", "program": "dft", "known_error": "In our tests on 54 crystals with direct gaps over 1.2 eV, it missed the refractive index measured below the gap by 3% on average, while Abbe numbers were about a quarter too high, and absorption near the edge was often only half the measured."}, "notes": ["If p, d or f levels of Tl form a band edge, spin–orbit coupling mixes them, which can brighten a weak or forbidden transition, though not one that parity forbids, and can shrink the spread between polarisations.", "The onsets share the error of HSE06's gap. In our tests on ten halides of Tl or Pb, HSE06 without spin–orbit coupling missed the measured gap by 0.3 eV on average, either way.", "In our tests on five halides of Tl or Pb, HSE06's gap with the coupling was 0.4 to 1.0 eV narrower than the measured one.", "Coordinates of k are in the reciprocal axes of the conventional cell.", "The remaining notes are on the crystal's structure and ground state.", "The gap of a halide in r²SCAN is typically 25 to 35% too narrow, by our tests.", "With spin–orbit coupling a gap in r²SCAN is usually too narrow, so it needn't be nearer the real one than the gap without."], "caution": "Some of these results are doubtful; see the notes after them.", "structure": {"cell": {"a": 6.894, "b": 11.119, "c": 8.531}, "sites": [["Tl", "4a", 0, 0, 0], ["Ca", "4c", 0, 0.3096, 0.25], ["Zr", "4c", 0, 0.6951, 0.25], ["F", "4c", 0, 0.5119, 0.25], ["F", "8f", 0, 0.295, 0.5133], ["F", "8g", 0.1758, 0.8504, 0.25], ["F", "8g", 0.2066, 0.1432, 0.25]], "relaxed_in": "r²SCAN", "starting_structure": "a calculated one from the Materials Project"}, "values": {"refractive_index_at_long_wavelengths": 1.59, "electronic_permittivity": 2.52, "refractive_index_at_589_nm": 1.61, "refractive_index_at_589_nm_by_polarisation": {"along a": 1.6, "along b": 1.61, "along c": 1.6}, "birefringence_at_long_wavelengths": 0.012, "birefringence_at_589_nm": 0.014, "abbe_number": 50, "onset_of_direct_absorption_at_1_per_μm_eV": 6.87, "onset_above_band_gap_eV": 0.15, "onset_of_direct_absorption_at_10_per_μm_eV": 6.97, "direct_absorption_at_589_nm_per_μm": 0, "efficiency_of_an_ideal_solar_cell_0.5_μm_thick_by_direct_absorption_percent": 0.0}, "ground_state": {"method": "r²SCAN", "program": "dft", "energy_above_hull_meV_per_atom": 2, "magnetic_order": "none"}, "notes_on_the_results": {"notes": ["Every transition is moved up by 0.77 eV, which makes the least direct gap 6.78 eV, as in HSE06. The band gap in HSE06 is 6.71 eV, and without phonons nothing is absorbed between the two.", "The transition across r²SCAN's least direct gap, at the zone-boundary point k = (0.5, 0.5, 0), is weak: its Kane energy 2|p|²/m is 0.01 eV, as a mean over polarisations (0.00 along a, 0.00 along b and 0.04 along c). The first transition at that point whose mean Kane energy is 1 eV or more lies 0.10 eV higher.", "Some polarisation reaches 1 per μm at 6.86 eV, and at 7.08 eV all of them do, a spread of 0.22 eV. By axis, it is first reached at 6.86 eV along a, 6.87 eV along b and 7.08 eV along c.", "Up to 14 eV, the mean ε₂, smoothed by 0.1 eV, has peaks of 2.9 at 7.9 eV, 3.1 at 8.7 eV, 2.5 at 11.5 eV and 2.2 at 12.9 eV.", "Spin–orbit coupling, which is left out, narrows the least direct gap by 0.30 eV, and may move the onsets by as much."]}, "run_times": {"this_property": ["HSE06 single point with band energies (20 atoms, 3×3×3 k-mesh, bands at 5 k-points): 46 s on 16 vCPUs (AMD EPYC).", "r²SCAN single point with independent-particle optics (20 atoms, 60 k-points, 30-point k-mesh for the optics, 176 bands, k·p interpolation between the k-points): 1.8 min on 4 vCPUs (Intel Xeon 6975P-C).", "r²SCAN single point with independent-particle optics (20 atoms, 60 k-points, 1 k-point for the optics, 65 empty bands): 19 s on 4 vCPUs (AMD EPYC 9R45).", "Together these used 21 vCPU-minutes."]}}